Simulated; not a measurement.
{"film": "amorphous AlN", "gas": "H₂", "method": "Plane-wave PAW DFT in VASP 6.6.1, at Γ, in fixed periodic cells with one neutral molecule or atom of the gas. The learned potential PET-MAD-S 1.6, with D3, proposed the sites and paths, and chose the optimiser's steps. Any structure here was then relaxed on r²SCAN+rVV10's own forces, with a cutoff of 400 eV and VASP's standard PAW datasets for most non-metals. Those settings also gave the vibrations, and leave multiple bonds such as N₂'s about 1% too long. Energies are single points at those structures, with more accurate datasets and a cutoff of 600 eV, in r²SCAN+rVV10, rev-vdW-DF2, PBE0-D3(BJ) and r²SCAN. The last lacks long-range dispersion, and any of them may prefer another site or path than the first's. Spin is assumed to be absent. Energies have no zero-point or thermal term, unless they say so.", "cells": "The film is modelled by 6 periodic cells, with no surface, which were chosen from 12 for a low energy and a wide gap. First the learned potential PET-MAD-S 1.6 quenched them from the melt at a median of about 100 K/ps, with springs to keep hot anions from pairing. r²SCAN, in an earlier build of our DFT code, then aged each by keeping whichever of over 100 local disturbances lowered it, and r²SCAN+rVV10 relaxed it to zero stress. This case tried 5 of them, with their atoms relaxed again in VASP.", "check_against_measurements": "This case has no verdict of its own. r²SCAN+rVV10's medians, with zero-point energy, were compared with measurements by marks that were set beforehand. For He, Ne, H₂, O₂, Ar and N₂ in plain, melt-quenched amorphous SiO₂ they're 0.07 eV from silica glass's heats of solution on average, and five bind too strongly. That passes the mark of 0.1 eV, but is 64% of their mean size, so it shows little more than that they're small. SiO₂ of ordinary density that was built by bond switching does the same.", "known_errors": "These are in r²SCAN+rVV10, with percentages of the values' mean size. A case's cells scatter by 0.12 eV (33%) on average, as a standard deviation, so a median of five is itself rough. In cells of 22 films, nearly all of light elements, eight k-points, relaxing at the final settings, or single points in a second code (our DFT code) each moved the value by at most 0.006 eV (under 2%) on average, as did eight copies of the cell with one molecule, in the learned potential. A harder search from another seed found a site more than 0.05 eV lower in 1 of 30 cells, by 0.38 eV (57% of that one).", "film_alone": {"atoms_in_a_cell": {"Al": 54, "N": 54}, "density_g_per_cm3": 3.12, "median_gap_at_Γ_eV": {"r²SCAN+rVV10": 2.69, "rev-vdW-DF2": 2.27, "PBE0-D3(BJ)": 4.21, "r²SCAN": 2.74}}, "definitions": "A cell's energy of solution is that of moving one molecule or atom from the vacuum to the lowest site found in that cell, and is negative where it binds. The gas has to stay whole, with no new covalent bond, though it may bind to a metal's ion, and H₂O, NH₃, HF and H₂ to any cation. The potential relaxed it from dozens of starts in each cell, and r²SCAN+rVV10 from the lowest few of those. A real film also has rare sites that cells so small lack, which could hold the first of a gas more tightly. The gas's vibrations are harmonic, with the film held. One whose force constant is negative or under 0.05 eV/Å² is listed as soft, and is raised to that wherever it's used. The film's strain energy is that of its atoms as they stand, with the gas taken away, minus the relaxed film's. Two of the film's atoms count as bonded up to 0.33 Å beyond their covalent radii's sum, but not a metal to a metal, Si or Ge, nor two cations that only share an edge. A bond is listed as broken or made only if their distance also changes by more than 0.5 Å.", "cells_with_a_value": 5, "doubts": ["Some of these results are doubtful; see the notes after them."], "free_gas_in_r²SCAN+rVV10": {"bonds_Å": [0.742], "wavenumbers_per_cm": [4400]}, "median_energy_of_solution_eV": {"r²SCAN+rVV10": 0.58, "rev-vdW-DF2": 0.61, "PBE0-D3(BJ)": 0.4, "r²SCAN": 0.69}, "methods_with_dispersion_agree": {"on_the_sign": true, "spread_eV": 0.21, "as_a_percent_of_r²SCAN+rVV10's": 36}, "r²SCAN+rVV10's_median_with_the_gas's_zero-point_energy_eV": 0.75, "by_cell": {"cell 1": {"energy_above_the_free_gas_eV": {"r²SCAN+rVV10": 0.63, "rev-vdW-DF2": 0.66, "PBE0-D3(BJ)": 0.44, "r²SCAN": 0.74}, "r²SCAN+rVV10": {"zero-point_energy_above_the_free_gas's_eV": 0.17, "gas's_wavenumbers_per_cm": [340, 480, 610, 710, 780, 4200], "gas's_bonds_Å": [0.752], "nearest_contacts_Å": "H···N 2.20, H···N 2.22, H···N 2.26, H···Al 2.39, H···Al 2.40, H···Al 2.41", "gas's_Bader_charge": -0.09, "from_its_centre_to_the_untouched_film's_nearest_atom_Å": 2.36, "film's_largest_move_Å": "N 0.08", "film's_strain_energy_eV": 0.04, "film's_bonds_changed": "none", "gas's_atoms_from_its_centre_Å": "H 0.37 0.04 0.02; H -0.37 -0.04 -0.02", "film's_atoms_within_4_Å_of_that_centre": "Al 0.13 -2.35 0.33; N -1.23 -1.87 -0.93; N 1.53 1.90 -0.09; Al 0.34 2.09 1.25; Al 0.41 1.81 -1.64; Al -1.35 -0.34 2.17; N -2.46 0.26 0.81; N 0.85 0.15 -2.52; N -0.04 0.97 2.57; N -0.17 -1.78 2.10; N 1.84 -1.98 -0.67; Al -0.46 -1.22 -2.52; Al -2.45 1.87 -0.30; Al -2.83 -1.24 -0.28; Al 1.14 -0.46 2.86; Al 3.07 0.91 0.53; Al 2.51 -0.75 -1.96; N -1.04 3.14 0.58; N 2.79 -0.36 1.86; N -1.95 2.14 -2.06; Al 2.92 -2.04 0.93; N 3.76 0.40 -1.14"}}, "cell 2": {"energy_above_the_free_gas_eV": {"r²SCAN+rVV10": 0.14, "rev-vdW-DF2": 0.18, "PBE0-D3(BJ)": 0.0, "r²SCAN": 0.25}, "r²SCAN+rVV10": {"zero-point_energy_above_the_free_gas's_eV": 0.13, "gas's_wavenumbers_per_cm": [210, 400, 460, 550, 790, 4100], "gas's_bonds_Å": [0.759], "nearest_contacts_Å": "H···N 2.21, H···Al 2.27, H···Al 2.50, H···N 2.54, H···Al 2.66, H···N 2.71", "gas's_Bader_charge": -0.07, "from_its_centre_to_the_untouched_film's_nearest_atom_Å": 2.37, "film's_largest_move_Å": "N 0.05", "film's_strain_energy_eV": 0.02, "film's_bonds_changed": "none", "gas's_atoms_from_its_centre_Å": "H -0.01 -0.27 0.26; H 0.01 0.27 -0.26", "film's_atoms_within_4_Å_of_that_centre": "Al 0.62 0.79 2.17; N 0.16 -1.01 2.34; Al -0.95 -2.17 -1.06; N 0.56 -1.73 -2.00; N -2.08 1.65 -0.73; Al -2.23 1.29 1.12; Al 2.22 -1.46 -1.03; Al -1.92 0.47 -2.08; N 1.82 1.88 1.35; Al 2.24 1.87 -0.46; N -0.81 1.95 2.07; N 0.76 2.76 -1.22; N -2.48 -1.25 -1.57; N 2.98 0.31 -1.13; N -2.92 -0.40 1.38; N -0.61 -3.18 0.44; N 2.34 -2.35 0.66; Al -1.06 3.14 -0.94; N -0.49 0.96 -3.30; Al -0.81 -2.66 2.21; Al 1.77 -2.00 2.43; Al 0.57 -0.59 -3.54; Al 0.38 3.46 1.68; Al -3.78 -0.77 -0.18"}}, "cell 3": {"energy_above_the_free_gas_eV": {"r²SCAN+rVV10": 0.3, "rev-vdW-DF2": 0.29, "PBE0-D3(BJ)": 0.14, "r²SCAN": 0.42}, "r²SCAN+rVV10": {"zero-point_energy_above_the_free_gas's_eV": 0.15, "gas's_wavenumbers_per_cm": [370, 400, 570, 650, 690, 4110], "gas's_bonds_Å": [0.758], "nearest_contacts_Å": "H···N 2.19, H···N 2.21, H···Al 2.47, H···Al 2.52, H···N 2.56, H···N 2.62", "gas's_Bader_charge": -0.07, "from_its_centre_to_the_untouched_film's_nearest_atom_Å": 2.04, "film's_largest_move_Å": "N 0.56", "film's_strain_energy_eV": 0.08, "film's_bonds_changed": {"made": {"Al–N": 1}}, "gas's_atoms_from_its_centre_Å": "H -0.36 -0.12 0.02; H 0.36 0.12 -0.02", "film's_atoms_within_4_Å_of_that_centre": "Al -0.72 2.37 0.32; N -2.04 -1.21 -0.87; N 2.39 0.09 -0.91; Al 1.27 1.13 -2.08; N -1.19 -1.32 2.11; N 0.76 2.55 -0.90; Al 0.96 0.83 2.52; N -0.61 1.80 2.13; Al -0.91 -0.93 -2.59; N 1.87 -1.09 2.04; N -2.23 1.84 -0.76; Al -1.80 -2.30 0.66; Al 2.89 0.04 0.84; Al 0.38 -2.29 2.01; Al 2.15 -1.73 -1.37; Al -1.87 0.32 2.53; N -0.30 0.76 -3.10; N 2.27 1.68 1.56; Al -3.23 0.31 -0.43; N 0.67 -2.03 -2.73; Al -1.63 1.99 -2.53; N -0.31 -3.55 0.87; N -3.45 0.27 1.46; Al 2.25 3.02 0.14; N 2.42 -3.07 -0.09"}}, "cell 4": {"energy_above_the_free_gas_eV": {"r²SCAN+rVV10": 0.58, "rev-vdW-DF2": 0.61, "PBE0-D3(BJ)": 0.4, "r²SCAN": 0.69}, "r²SCAN+rVV10": {"zero-point_energy_above_the_free_gas's_eV": 0.17, "gas's_wavenumbers_per_cm": [450, 520, 580, 640, 790, 4150], "gas's_bonds_Å": [0.754], "nearest_contacts_Å": "H···N 2.01, H···N 2.22, H···Al 2.25, H···Al 2.43, H···N 2.47, H···Al 2.47", "gas's_Bader_charge": -0.08, "from_its_centre_to_the_untouched_film's_nearest_atom_Å": 2.25, "film's_largest_move_Å": "N 0.08", "film's_strain_energy_eV": 0.05, "film's_bonds_changed": "none", "gas's_atoms_from_its_centre_Å": "H 0.36 -0.06 0.08; H -0.36 0.06 -0.08", "film's_atoms_within_4_Å_of_that_centre": "N 2.13 -0.66 -0.68; Al -1.26 0.11 1.99; Al -0.18 2.46 0.22; N -2.46 -0.36 0.52; Al 0.93 -1.22 -2.03; N -1.18 2.01 -1.35; N -0.38 1.76 2.02; N -0.02 -1.34 2.37; Al 2.13 0.97 -1.58; N -0.73 -2.09 -1.77; N 1.54 2.35 -0.53; Al -2.56 0.67 -1.16; Al -2.19 -2.03 -0.55; Al 2.54 -1.98 0.60; Al 1.55 -0.44 2.88; N 1.13 0.30 -3.09; Al 0.02 -2.99 1.58; Al -0.17 1.76 -3.02; Al 2.73 2.23 0.95; N 2.46 1.18 2.44; N -1.58 -3.36 0.71; N 1.32 -3.55 0.25; Al 0.30 -3.55 -1.41; N -2.88 -0.66 -2.47"}}, "cell 5": {"energy_above_the_free_gas_eV": {"r²SCAN+rVV10": 0.66, "rev-vdW-DF2": 0.69, "PBE0-D3(BJ)": 0.49, "r²SCAN": 0.77}, "r²SCAN+rVV10": {"zero-point_energy_above_the_free_gas's_eV": 0.17, "gas's_wavenumbers_per_cm": [350, 530, 550, 750, 1020, 4010], "gas's_bonds_Å": [0.761], "nearest_contacts_Å": "H···Al 1.95, H···N 2.10, H···N 2.37, H···Al 2.43, H···Al 2.52, H···N 2.53", "gas's_Bader_charge": -0.11, "from_its_centre_to_the_untouched_film's_nearest_atom_Å": 1.98, "film's_largest_move_Å": "N 0.09", "film's_strain_energy_eV": 0.06, "film's_bonds_changed": "none", "gas's_atoms_from_its_centre_Å": "H -0.08 -0.11 0.35; H 0.08 0.11 -0.35", "film's_atoms_within_4_Å_of_that_centre": "Al 1.62 -1.09 -0.45; N -1.55 1.73 0.64; N 1.16 -0.24 -2.12; Al -2.40 0.55 -0.52; Al 0.07 2.56 0.36; N 2.03 -1.02 1.39; Al 1.16 0.21 2.42; N 0.37 -2.61 -0.54; N -2.44 -1.25 0.04; Al -1.17 -2.61 0.46; N 1.20 2.00 1.74; Al -0.57 -0.57 -2.92; N -1.82 0.80 -2.36; N 0.49 2.70 -1.56; Al 1.95 1.51 -2.00; Al -1.74 1.14 2.44; N -0.53 0.00 3.29; N 3.19 1.26 -0.66; Al -1.25 2.62 -2.41; Al 2.97 2.15 0.94; N -1.57 -2.20 -2.77; N 2.97 -2.21 -1.20; Al -0.14 -3.23 -2.23; Al 2.28 -1.60 -2.87"}}}, "notes_on_the_results": {"doubts": ["The gas broke up or bonded to the film in 342 of the learned potential's 1416 relaxations to a site, and in r²SCAN+rVV10's runs at 1 of 10 sites. Those runs are left out. Many starts force it into tight places, so that share isn't a likelihood. Such a reaction could hold it more tightly, or carry it through in another form."]}, "run_times": ["r²SCAN+rVV10 relaxation and vibrations of the free gas, in VASP (2 atoms): 198 s on 16 vCPUs (AMD EPYC).", "single points in r²SCAN+rVV10, then rev-vdW-DF2, then r²SCAN, then PBE0-D3(BJ), in VASP, 15 runs (2 to 110 atoms): 162 to 1,274 s each on 16 vCPUs (AMD EPYC, Intel Xeon).", "r²SCAN+rVV10 relaxation of the film alone, in VASP, 6 runs (108 atoms): 91 to 318 s each on 16 vCPUs (AMD EPYC, Intel Xeon).", "the search for sites and paths with the learned potential PET-MAD-S 1.6, 5 runs (110 atoms): 2,241 to 7,437 s each on 16 vCPUs (AMD EPYC).", "r²SCAN+rVV10 relaxation of the gas at a site, in VASP, 10 runs (110 atoms): 90 to 432 s each on 16 vCPUs (AMD EPYC, Intel Xeon).", "r²SCAN+rVV10 search for the saddle at a top, in VASP, 29 runs (110 atoms): 284 to 1,297 s each on 16 vCPUs (AMD EPYC, Intel Xeon).", "r²SCAN+rVV10 relaxations from both sides of the highest top, in VASP, 4 runs (110 atoms): 790 to 1,161 s each on 16 vCPUs (AMD EPYC, Intel Xeon).", "single points in r²SCAN+rVV10, in VASP, 9 runs (108 atoms): 150 to 199 s each on 16 vCPUs (AMD EPYC, Intel Xeon).", "r²SCAN+rVV10 vibrations of the gas in the held film, in VASP, 9 runs (110 atoms): 297 to 674 s each on 16 vCPUs (AMD EPYC, Intel Xeon)."]}